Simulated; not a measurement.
{"formula": "V4O7F5", "space_group": "P1", "property": "magnetic ground state among collinear orders", "method": {"name": "r²SCAN+U (U = 1 eV on V)", "program": "dft", "known_error": "On oxides and halides with a U in our tests, it told rightly whether a magnet has a net moment or is an antiferromagnet in 158 of 184, missed measured ordered moments by 0.3 μB on average, and gave an order to 10 of 11 that really have none. Its competing phases and elements may have used any of our builds. Put on one zero, their energies agreed within 0.13 meV per atom in nine of ten, but about one magnetic run in fifty ended in another state."}, "notes": ["The moments are spins alone, and a site's is that within a sphere whose radius is about 0.4 of its atom's shortest bond.", "A label such as V1 counts that element's sites, in the structure's order.", "A U can give moments to a compound with one d electron that really has none, as it does the metal SrVO₃, and VO₂, whose ions really pair."], "caution": "Some of these results are doubtful; see the notes after them.", "structure": {"cell": {"a": 5.148, "b": 5.251, "c": 8.936, "alpha": 72.91, "beta": 90.06, "gamma": 61.37}, "sites": [["V", "1a", 0, 0, 0], ["V", "1a", 0.2091, 0.4792, 0.7506], ["V", "1a", 0.4517, 0.9634, 0.5052], ["V", "1a", 0.7478, 0.4568, 0.2634], ["O", "1a", 0.1032, 0.2657, 0.3568], ["O", "1a", 0.1027, 0.2623, 0.9322], ["O", "1a", 0.1437, 0.774, 0.8975], ["O", "1a", 0.2545, 0.2643, 0.646], ["O", "1a", 0.3068, 0.7564, 0.6053], ["O", "1a", 0.6392, 0.7778, 0.3905], ["O", "1a", 0.7495, 0.2635, 0.1524], ["F", "1a", 0.277, 0.7589, 0.1864], ["F", "1a", 0.602, 0.2807, 0.4309], ["F", "1a", 0.6152, 0.2565, 0.8666], ["F", "1a", 0.7683, 0.7691, 0.1082], ["F", "1a", 0.7858, 0.7835, 0.6757]], "relaxed_in": "r²SCAN+U (U = 1 eV on V)", "starting_structure": "a calculated one from the Materials Project"}, "values": {"magnetic_order": "antiferromagnetic", "kind_of_order_is_decided_in_this_method": true, "net_moment_μB_per_formula_unit": 0.0, "site_moments_μB": {"V1": [0.08, -0.08], "V2": [0.64, -0.64], "V3": [0.11, -0.11], "O2": [0.05, -0.05], "O4": [0.11, -0.11], "O5": [0.07, -0.07]}, "list_of_orders": [{"order": "the ground state's order (spins opposed in all of the V2–V2 pairs at 5.15 Å, none at 5.25 Å and none at 8.94 Å)", "energy_meV_per_magnetic_atom": -9.4}, {"order": "spins opposed in all of the V2–V2 pairs at 5.15 Å, none at 5.25 Å and all at 8.94 Å", "energy_meV_per_magnetic_atom": -9.3}, {"order": "spins opposed in all of the V2–V2 pairs at 5.15 Å, all at 5.25 Å and all at 8.94 Å", "energy_meV_per_magnetic_atom": -8.9}, {"order": "spins opposed in all of the V2–V2 pairs at 5.15 Å, all at 5.25 Å and none at 8.94 Å", "energy_meV_per_magnetic_atom": -8.8}, {"order": "parallel spins", "energy_meV_per_magnetic_atom": 0}]}, "ground_state": {"method": "r²SCAN+U", "program": "dft", "energy_above_hull_meV_per_atom": 15}, "notes_on_the_results": {"notes": ["By their coarse meshes of k-points, the list's energies can be several meV off.", "Spins are opposed in all of the V2–V2 pairs at 5.15 Å and in none at 5.25 Å. The spins form alternating (100) layers, 4.5 Å apart.", "This is the lowest state found from nine collinear starts. The list's distances and energies, per magnetic atom, are from rougher runs with fewer k-points, on the structure relaxed from parallel spins. With the full k-points, and relaxed only where that promised a gain, this state lies 9.3 meV per magnetic atom below parallel spins. Relaxing this order promised next to no gain, so its structure is the one to which the parallel start relaxed. The list leaves out further states, from −0.1 up. The atoms that count as magnetic here are 1/4 of the V.", "The electrons with a U may settle in several states, and this is the lowest that a search found in this cell."]}}